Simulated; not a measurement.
{"formula": "MnSc3Hf3N8", "space_group": "R-3m", "property": "electric field gradients and quadrupole couplings", "method": {"name": "r²SCAN", "program": "dft", "known_error": "In our tests on 74 crystals, none a known magnet or with a U, 83 quadrupole couplings lay typically 10% from the measured ones, but small ones can be far off, and in four salts with nearly degenerate d orbitals Fe's Mössbauer splittings were mostly 1.6 to 3 times too large."}, "notes": ["The gradients are for atoms at rest. Vzz is the tensor's principal value of largest size. A coupling is the size of eQVzz/h, for the isotope's tabulated quadrupole moment Q (Stone, IAEA, INDC(NDS)-0833, 2021). A site's number counts its element's sites in the structure's order.", "Spin–orbit coupling is left out, which can move the gradients at and beside Hf. In our tests it moved some heavy elements' by next to nothing, and Bi's in Bi₂Se₃ by over half.", "The gradients are those of the magnetic state, whose order, uneven filling of the orbitals or slight distortion can give a site a gradient or an asymmetry that the structure's symmetry forbids. Where it makes a site's atoms differ, the largest is given. An NQR line leaves out the hyperfine field of that order, which would split it.", "The remaining notes are on the crystal's structure and ground state.", "r²SCAN can give a metal moments that are too large, or that the real one lacks, and can choose the wrong order."], "caution": "Some of these results are doubtful; see the notes after them.", "values": {"sites": {"Mn": {"Vzz_1e21_V_per_m2": -0.65, "asymmetry": 0.04, "isotope": "55Mn", "quadrupole_coupling_size_MHz": 5.22, "highest_NQR_line_MHz": 1.57}, "Sc": {"Vzz_1e21_V_per_m2": -1.17, "asymmetry": 0.6, "Vzz_axis": "at 85° to its shortest bond (to N)", "isotope": "45Sc", "quadrupole_coupling_size_MHz": 6.2, "highest_NQR_line_MHz": 1.28}, "Hf": {"Vzz_1e21_V_per_m2": -9.69, "asymmetry": 0.32, "isotope": "177Hf", "quadrupole_coupling_size_MHz": 790, "highest_NQR_line_MHz": 168}, "N1": {"Vzz_1e21_V_per_m2": 0.15, "asymmetry": 0.03, "isotope": "14N", "quadrupole_coupling_size_MHz": 0.074, "highest_NQR_line_MHz": 0.056}, "N2": {"Vzz_1e21_V_per_m2": 2.91, "asymmetry": 0.05, "isotope": "14N", "quadrupole_coupling_size_MHz": 1.44, "highest_NQR_line_MHz": 1.1}}}, "structure": {"cell": {"a": 6.271, "c": 15.449}, "sites": [["Mn", "3a", 0, 0, 0], ["Sc", "9d", 0.5, 0, 0.5], ["Hf", "9e", 0.5, 0, 0], ["N", "6c", 0, 0, 0.2513], ["N", "18h", 0.1565, 0.8435, 0.0758]], "relaxed_in": "r²SCAN", "starting_structure": "a calculated one from the Alexandria database"}, "ground_state": {"method": "r²SCAN", "program": "dft", "energy_above_hull_meV_per_atom": 49, "magnetic_order": "antiferromagnetic", "kind_of_order_is_decided_in_this_method": false}, "notes_on_the_results": {"notes": ["At Mn, Hf, N1 and N2, a coarser mesh of k-points may change the gradient by up to a quarter, or by 0.04 × 10²¹ V/m² where it is small.", "The remaining notes are on the crystal's structure and ground state.", "The magnetic order is undecided, since the lowest states are too close to rank with confidence."]}, "run_times": {"this_property": ["r²SCAN single point with electric field gradients, 2 runs (30 atoms, spin-polarised): 31 s (160 k-points) and 54 s (256 k-points) on 16 vCPUs (AMD EPYC)."]}}